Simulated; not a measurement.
{"material": "amorphous Hf₀.₉Nd₀.₁O₁.₉₅ on GaN", "family": "amorphous insulators on GaN and silicon carbide", "design": {"channel": "GaN", "host": "Hf", "guest": "Nd", "share": 0.1, "nitrogen": 0}, "what": "one cell of amorphous Hf₀.₉Nd₀.₁O₁.₉₅", "formula": "Hf32Nd4O70", "method": "Quenched from the melt with the learned potential PET-MAD, which also gave the vibrations, and relaxed with its cell in r²SCAN (our DFT code). The gap with vibrations is from one snapshot, so its difference from the gap at rest is noisy. A gap is at Γ. It passes over one filled level for every 20 anions, and up to as many empty ones that are spread over fewer than ten atoms. The optical permittivity is from r²SCAN in VASP.", "check_against_measurements": {"summary": "Barriers for holes were compared with 18 photoemission values from three groups, mostly of simple oxides on GaN. A change of insulator within one group's values was 0.63 eV off, against 1.03 eV for predicting no change, but among the metal oxides alone it was hardly better than predicting no change. Barriers for electrons failed the same check (1.6 eV off, no better than no change), and oxynitrides, the interface's own dipole and the other properties are unchecked.", "properties": {"barrier for holes": {"bar": "missed, with an error in a change of 0.63 eV, where 0.5 was allowed and predicting no change gives 1.03", "least_change_taken_as_resolved": "0.65 eV"}}, "failed": {"barrier for electrons": "an error in a change of 1.63 eV, against a bar of 0.50 and 1.60 for predicting no change"}}, "known_limit": "Against 12 measured cases on GaN and SiC, ten of this method's conduction edges were within about 0.8 eV, as often high as low. MgO's was about 3 eV too low, and that of an oxide of Al and Ti 1.5 eV too high. So a change in the barrier for electrons between insulators was no better than predicting none. Where our DFT code holds a lanthanide's 4f shell in the core, it uses pslibrary's PAW files with an added f projector. That projector was set by agreement with VASP, so a repeat in VASP isn't wholly independent.", "caveats": ["The learned potential treated Nd as La. DFT has Nd with its 4f shell in the core, so the edges leave out any 4f levels.", "By our own rule, a cell is partly crystallised if its cations' strongest Bragg peak is over half a perfect crystal's. Glassy ones have 0.15 to 0.4 of it, and some lie between.", "The hybrid's gaps of these glasses can miss those of real films by about 2 eV either way. Silica's is 9.9 eV against a measured 8.9 (Afanas'ev and Stesmans, 2000), and MgO's barriers on GaN are 2.3 eV for holes and 0.1 for electrons, against a measured 1.2 and 2.8 (Supardan and colleagues, 2019)."], "quench_ps": 14.1, "partly_crystallised": false, "density_g_cm3": 8.233, "optical_permittivity_zz": 3.851, "gap_ev": {"r2scan": 4.631, "hse06": 5.717, "dielectric_dependent_pbe0": 6.568, "dielectric_dependent_pbe0_with_vibrations": 6.537}, "cations": {"Hf": {"anions_around": 6.094, "median_bond_angstrom": 2.089}, "Nd": {"anions_around": 6.75, "median_bond_angstrom": 2.42}}, "largest_force_left_ev_angstrom": 0.037, "structure_from_learned_potential": {"lattice_angstrom": [[11.485, 0.0, 0.0], [0.0, 11.485, 0.0], [0.0, 0.0, 11.485]], "sites_fractional": [["O", 0.2499, 0.5476, 0.5587], ["Hf", 0.978, 0.707, 0.7655], ["Hf", 0.758, 0.9165, 0.3091], ["Nd", 0.3256, 0.3068, 0.2799], ["Hf", 0.5999, 0.6508, 0.2495], ["Hf", 0.0467, 0.3141, 0.0899], ["O", 0.9608, 0.1609, 0.0618], ["O", 0.64, 0.3167, 0.6198], ["O", 0.6847, 0.3182, 0.8602], ["O", 0.2631, 0.0763, 0.9646], ["O", 0.4779, 0.4774, 0.6454], ["O", 0.5654, 0.5964, 0.405], ["O", 0.1799, 0.9836, 0.2964], ["Hf", 0.5036, 0.9783, 0.1914], ["O", 0.4626, 0.1947, 0.8595], ["Hf", 0.0224, 0.0244, 0.3662], ["Hf", 0.4362, 0.8757, 0.6546], ["Hf", 0.9916, 0.831, 0.0975], ["Hf", 0.8002, 0.1137, 0.1152], ["Hf", 0.0972, 0.2541, 0.5415], ["O", 0.0829, 0.834, 0.679], ["O", 0.7759, 0.1961, 0.4884], ["O", 0.9758, 0.3809, 0.2475], ["O", 0.8399, 0.9238, 0.0721], ["O", 0.136, 0.0662, 0.5166], ["Hf", 0.181, 0.6155, 0.1201], ["Hf", 0.2459, 0.9622, 0.1241], ["O", 0.7715, 0.256, 0.2177], ["O", 0.3904, 0.8732, 0.1164], ["Nd", 0.5476, 0.1575, 0.4977], ["O", 0.391, 0.0423, 0.5961], ["O", 0.7517, 0.0825, 0.9398], ["O", 0.0109, 0.2001, 0.3872], ["O", 0.1024, 0.475, 0.0469], ["O", 0.3263, 0.3507, 0.9285], ["Hf", 0.961, 0.7413, 0.4283], ["O", 0.1429, 0.6378, 0.7639], ["Hf", 0.8136, 0.4359, 0.8792], ["Hf", 0.3012, 0.0071, 0.4346], ["O", 0.7362, 0.5819, 0.9042], ["O", 0.833, 0.0136, 0.6674], ["O", 0.8219, 0.798, 0.7378], ["O", 0.9395, 0.6537, 0.5866], ["Hf", 0.608, 0.4715, 0.5154], ["Hf", 0.5405, 0.341, 0.7678], ["O", 0.9381, 0.5347, 0.783], ["O", 0.2029, 0.2519, 0.1258], ["O", 0.7786, 0.4304, 0.4518], ["O", 0.6502, 0.8857, 0.8724], ["Hf", 0.9028, 0.5265, 0.1754], ["O", 0.9584, 0.9235, 0.4966], ["O", 0.0092, 0.4124, 0.5152], ["O", 0.3402, 0.1745, 0.4275], ["O", 0.6309, 0.1103, 0.7082], ["O", 0.597, 0.824, 0.6275], ["O", 0.6187, 0.8244, 0.2394], ["O", 0.9736, 0.5909, 0.3411], ["Hf", 0.3792, 0.2001, 0.0251], ["O", 0.974, 0.1804, 0.6376], ["Hf", 0.2195, 0.7142, 0.6241], ["Hf", 0.0881, 0.1033, 0.9231], ["O", 0.2117, 0.3652, 0.4369], ["O", 0.7504, 0.5862, 0.2088], ["O", 0.0755, 0.2773, 0.9115], ["Hf", 0.8711, 0.4902, 0.6051], ["O", 0.2939, 0.5838, 0.9949], ["O", 0.084, 0.9736, 0.0492], ["O", 0.1673, 0.0798, 0.7549], ["O", 0.4561, 0.9804, 0.3619], ["O", 0.853, 0.3529, 0.7137], ["O", 0.5204, 0.0795, 0.0355], ["Hf", 0.8546, 0.2897, 0.3605], ["Hf", 0.7542, 0.8787, 0.5825], ["Hf", 0.0217, 0.0038, 0.6595], ["O", 0.4292, 0.9766, 0.7995], ["O", 0.494, 0.584, 0.1378], ["O", 0.3037, 0.8527, 0.5353], ["O", 0.4743, 0.3643, 0.442], ["O", 0.1311, 0.7031, 0.4603], ["O", 0.9526, 0.7881, 0.9245], ["O", 0.3722, 0.7314, 0.7153], ["O", 0.2076, 0.3177, 0.6647], ["O", 0.6919, 0.9828, 0.4535], ["O", 0.9979, 0.6552, 0.1133], ["Hf", 0.4302, 0.4782, 0.0144], ["Hf", 0.8238, 0.9169, 0.8889], ["Hf", 0.3433, 0.3913, 0.5657], ["Nd", 0.6113, 0.6657, 0.7894], ["O", 0.9699, 0.0106, 0.8353], ["O", 0.4503, 0.334, 0.1183], ["O", 0.708, 0.5565, 0.6391], ["O", 0.4193, 0.2549, 0.6561], ["O", 0.2173, 0.5327, 0.2676], ["O", 0.5172, 0.4894, 0.8685], ["Hf", 0.3384, 0.1213, 0.7457], ["Hf", 0.7857, 0.196, 0.6598], ["O", 0.8764, 0.0541, 0.2748], ["O", 0.949, 0.8473, 0.2781], ["Hf", 0.5876, 0.0508, 0.8736], ["O", 0.3601, 0.0964, 0.182], ["Hf", 0.1284, 0.5257, 0.4186], ["Nd", 0.1689, 0.4483, 0.8452], ["O", 0.7852, 0.7787, 0.4365], ["O", 0.6683, 0.038, 0.2118], ["O", 0.1695, 0.7922, 0.1351], ["O", 0.882, 0.4138, 0.0366]]}, "structure_after_r2scan": {"lattice_angstrom": [[11.585, 0.026, 0.224], [0.026, 11.528, -0.083], [0.224, -0.083, 11.193]], "sites_fractional": [["O", 0.2504, 0.5489, 0.55], ["Hf", 0.9727, 0.6952, 0.7615], ["Hf", 0.7577, 0.9208, 0.3081], ["Nd", 0.3352, 0.284, 0.287], ["Hf", 0.6014, 0.6583, 0.2583], ["Hf", 0.0541, 0.3204, 0.0891], ["O", 0.9674, 0.1683, 0.0602], ["O", 0.6323, 0.3078, 0.6307], ["O", 0.6633, 0.3361, 0.8762], ["O", 0.2719, 0.0877, 0.9495], ["O", 0.4668, 0.4699, 0.6421], ["O", 0.5645, 0.5837, 0.4088], ["O", 0.1865, 0.9787, 0.2953], ["Hf", 0.5065, 0.9883, 0.194], ["O", 0.4735, 0.1861, 0.8568], ["Hf", 0.021, 0.0146, 0.3633], ["Hf", 0.4373, 0.8665, 0.6529], ["Hf", 0.996, 0.837, 0.0884], ["Hf", 0.8054, 0.1173, 0.1107], ["Hf", 0.1087, 0.2444, 0.5328], ["O", 0.076, 0.8262, 0.6751], ["O", 0.7779, 0.1876, 0.4922], ["O", 0.9739, 0.3829, 0.2473], ["O", 0.8469, 0.9324, 0.0709], ["O", 0.1253, 0.0393, 0.5133], ["Hf", 0.1755, 0.6205, 0.1147], ["Hf", 0.2512, 0.9622, 0.1211], ["O", 0.7728, 0.2572, 0.2168], ["O", 0.3976, 0.8775, 0.1253], ["Nd", 0.5556, 0.1523, 0.5139], ["O", 0.3958, 0.0351, 0.5974], ["O", 0.7523, 0.0859, 0.933], ["O", 0.022, 0.1916, 0.3788], ["O", 0.0958, 0.4823, 0.0395], ["O", 0.3575, 0.359, 0.9043], ["Hf", 0.9567, 0.7386, 0.4281], ["O", 0.1373, 0.6312, 0.7609], ["Hf", 0.8048, 0.437, 0.8848], ["Hf", 0.2944, 0.0074, 0.4458], ["O", 0.748, 0.5914, 0.9159], ["O", 0.8341, 0.0038, 0.6927], ["O", 0.8168, 0.7885, 0.7354], ["O", 0.9334, 0.6427, 0.5824], ["Hf", 0.6083, 0.4592, 0.5188], ["Hf", 0.5227, 0.3524, 0.7795], ["O", 0.9345, 0.5246, 0.7781], ["O", 0.2137, 0.2696, 0.1205], ["O", 0.7774, 0.4171, 0.4506], ["O", 0.6535, 0.8808, 0.8833], ["Hf", 0.9016, 0.5305, 0.1735], ["O", 0.9402, 0.923, 0.5006], ["O", 0.0083, 0.4018, 0.5089], ["O", 0.2789, 0.1832, 0.468], ["O", 0.6351, 0.0893, 0.6985], ["O", 0.598, 0.8142, 0.6326], ["O", 0.6117, 0.8335, 0.2517], ["O", 0.971, 0.5904, 0.3384], ["Hf", 0.3847, 0.2097, 0.0211], ["O", 0.974, 0.1707, 0.631], ["Hf", 0.2179, 0.7117, 0.6196], ["Hf", 0.0942, 0.1079, 0.9211], ["O", 0.214, 0.373, 0.422], ["O", 0.7526, 0.5984, 0.2112], ["O", 0.0913, 0.2808, 0.9077], ["Hf", 0.87, 0.4779, 0.6038], ["O", 0.2943, 0.5806, 0.9909], ["O", 0.0917, 0.9834, 0.0526], ["O", 0.1707, 0.0784, 0.7448], ["O", 0.4518, 0.0329, 0.3628], ["O", 0.8434, 0.344, 0.7189], ["O", 0.5226, 0.0854, 0.0395], ["Hf", 0.8619, 0.2785, 0.358], ["Hf", 0.7513, 0.8824, 0.5857], ["Hf", 0.0202, 0.9973, 0.662], ["O", 0.4352, 0.9669, 0.8028], ["O", 0.502, 0.599, 0.1383], ["O", 0.3107, 0.848, 0.5256], ["O", 0.4763, 0.3396, 0.4379], ["O", 0.1251, 0.7058, 0.4581], ["O", 0.9525, 0.7903, 0.9179], ["O", 0.3617, 0.7323, 0.7167], ["O", 0.1946, 0.334, 0.6619], ["O", 0.6848, 0.9831, 0.4581], ["O", 0.995, 0.6633, 0.1133], ["Hf", 0.4364, 0.4925, 0.0196], ["Hf", 0.8269, 0.918, 0.8809], ["Hf", 0.3382, 0.3833, 0.5613], ["Nd", 0.6279, 0.6752, 0.7971], ["O", 0.9779, 0.0115, 0.8439], ["O", 0.4469, 0.3434, 0.1193], ["O", 0.7035, 0.5447, 0.6433], ["O", 0.4074, 0.2519, 0.6637], ["O", 0.2143, 0.5456, 0.2614], ["O", 0.5202, 0.517, 0.8679], ["Hf", 0.3416, 0.1125, 0.7548], ["Hf", 0.7888, 0.1875, 0.6643], ["O", 0.8739, 0.0605, 0.2801], ["O", 0.9542, 0.8528, 0.2764], ["Hf", 0.5896, 0.0441, 0.8732], ["O", 0.3534, 0.1035, 0.1768], ["Hf", 0.1261, 0.5254, 0.4161], ["Nd", 0.1811, 0.4504, 0.8437], ["O", 0.7815, 0.7803, 0.4351], ["O", 0.6722, 0.0392, 0.2078], ["O", 0.1727, 0.7962, 0.1163], ["O", 0.8824, 0.4121, 0.0362]]}, "run_times": ["r²SCAN and HSE06 on the channel's crystal in our DFT code (4 atoms): 11 s on 16 vCPUs (Intel Xeon).", "melt, quench and vibrations of the glass with PET-MAD, 6 runs (106 atoms): 1,720 to 1,969 s each on 4 vCPUs (AMD EPYC).", "r²SCAN relaxation of the glass in our DFT code, 6 runs (106 atoms): 198 to 349 s each on 16 vCPUs (AMD EPYC, Intel Xeon).", "levels of the glass in our DFT code, once with HSE06 and twice with dielectric-dependent PBE0, 6 runs (106 atoms): 651 to 879 s each on 16 vCPUs (AMD EPYC, Intel Xeon).", "melt and quench of the insulator on the channel with PET-MAD, 10 runs (283 atoms): 747 to 3,498 s each on 16 vCPUs (AMD EPYC, Intel Xeon).", "r²SCAN relaxation of the stack in our DFT code, 10 runs (373 atoms): 627 to 1,147 s each on 16 vCPUs (Intel Xeon)."]}